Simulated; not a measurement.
{"formula": "SrBi2", "space_group": "Cmcm", "property": "relaxed structure and formation energy", "method": {"name": "r²SCAN+rVV10", "program": "dft"}, "notes": ["A learned potential took the relaxation's first steps, and DFT finished it. No distortion of lower symmetry was looked for, except any that an order of spins or orbitals brings, so the crystal may be unstable against one.", "The hull is built from a list of measured and predicted phases of these elements, in the same method. Most of those were relaxed by a learned potential and then loosely by DFT, which in a few left the potential's cell as it was.", "Without spin–orbit coupling, which lowers free atoms of Tl, Pb, Bi and Po, the cohesive energy is too high.", "The states at the Fermi level are averaged over about 0.1 eV.", "A label such as Bi1 counts that element's sites, in the structure's order.", "The formation energy is relative to fcc Sr (ferromagnetic in r²SCAN+rVV10, unlike the real metal; the moments lower that metal by about 8 meV per Sr atom) and rhombohedral Bi."], "structure": {"cell": {"a": 4.906, "b": 17.858, "c": 4.558}, "sites": [["Sr", "4c", 0, 0.1026, 0.25], ["Bi", "4c", 0, 0.4398, 0.25], ["Bi", "4c", 0, 0.7423, 0.25]], "relaxed_in": "r²SCAN+rVV10", "before_relaxation": {"source": "a guess, made by putting other elements into another crystal's structure, and relaxing or resizing it with learned potentials", "space_group": "Cmcm", "cell": {"a": 4.914, "b": 17.908, "c": 4.589}, "sites": [["Sr", "4c", 0, 0.102, 0.25], ["Bi", "4c", 0, 0.4403, 0.25], ["Bi", "4c", 0, 0.7425, 0.25]]}}, "values": {"formation_energy_eV_per_atom": -0.723, "energy_above_hull_meV_per_atom": 0, "cohesive_energy_eV_per_atom": 3.07, "band_gap_eV": 0.0, "states_at_fermi_level_per_eV_per_atom": 0.29, "unenhanced_sommerfeld_coefficient_mJ_per_K2_per_mol_of_atoms": 0.68, "density_g_per_cm3": 8.41, "volume_Å3_per_atom": 33.28, "magnetic_order": "none", "formation_energy_with_spin_orbit_eV_per_atom": -0.727, "band_gap_with_spin_orbit_eV": 0.0, "states_at_fermi_level_with_spin_orbit_per_eV_per_atom": 0.3, "dimensions_of_bonding": 3, "is_polar": false, "nearest_neighbours_Å": {"Bi–Bi": 3.13, "Sr–Bi": 3.43}, "neighbours": {"Sr": "10 Bi at 3.43 to 3.80 Å", "Bi1": "2 Bi at 3.13 Å and 6 Sr (4 at 3.43 and 2 at 3.80 Å)", "Bi2": "4 Bi at 3.36 Å and 4 Sr (2 at 3.50 and 2 at 3.59 Å)"}, "lowest_mixture_of_other_formulas": [{"formula": "Sr2Bi3", "space_group": "Pnna", "share_of_atoms": 0.833, "formation_energy_eV_per_atom": -0.855, "structure_is_from": "the Materials Project"}, {"formula": "Bi", "share_of_atoms": 0.167}], "energy_above_that_mixture_meV_per_atom": -10}, "notes_on_the_results": {"notes": ["The values with spin–orbit coupling rest on a further run, with no atom moved. All the others leave it out. The coupling's change in the states at the Fermi level is only rough, above all near a band's edge, since its tetrahedra aren't corrected for the bands' curvature.", "Another structure of this formula, one built by analogy with a form of SrSb₂, in space group P2_1/m, lies 3 meV per atom below the crystal, which counts as a tie, and has nearly the same volume.", "The relaxed crystal is itself among the listed phases, one built by analogy with a form of EuBi₂.", "No moments survive from a start with parallel spins.", "Its electrons could fill whole bands, but these overlap the next by at least 1.12 eV."], "on_the_method": {"known_error": "On compounds with a large volume per atom in our tests, it missed measured formation enthalpies by 0.06 eV per atom and volumes by 1.7% on average. Its competing phases and elements may have used any of our builds. Put on one zero, their energies agreed within 0.13 meV per atom in nine of ten, but about one magnetic run in fifty ended in another state."}}, "run_times": {"relaxation_and_ground_state": ["The learned potential PET-MAD, first guess at the structure, which DFT may not use (6 atoms): 11 s on 4 vCPUs (AMD EPYC).", "r²SCAN+rVV10 single point, 4 runs (6 atoms): from 11 s (168 k-points, light settings) to 24 s (448 k-points) on 4 vCPUs (Intel Xeon), summing to 63 s.", "r²SCAN+rVV10 relaxation, 2 runs (6 atoms): 6 s (196 k-points, 6 steps) and 13 s (448 k-points, 5 steps) on 16 vCPUs.", "r²SCAN+rVV10 single point with band energies (6 atoms, 280 k-points, bands at 194 k-points): 5 s on 16 vCPUs (AMD EPYC).", "r²SCAN+rVV10 single point with density of states (6 atoms, 100 k-points, 800-point k-mesh for the density of states): 5 s on 16 vCPUs (AMD EPYC).", "r²SCAN+rVV10+SOC single point with density of states (6 atoms, 100 k-points, 800-point k-mesh for the density of states): 12 s on 16 vCPUs (AMD EPYC).", "Together these used 16 vCPU-minutes."]}}